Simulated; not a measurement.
{"formula": "CdZnO2", "space_group": "P2_1", "property": "electric field gradients and quadrupole couplings", "method": {"name": "r²SCAN", "program": "dft", "known_error": "In our tests on 74 crystals, 83 quadrupole couplings of various elements lay typically 10% from the measured ones, and within 25% four times in five, though small ones can be far off."}, "notes": ["The gradients are for atoms at rest. Vzz is the tensor's principal value of largest size. A coupling is the size of eQVzz/h, for the isotope's tabulated quadrupole moment Q (Stone, IAEA, INDC(NDS)-0833, 2021). A site's number counts its element's sites in the structure's order.", "The remaining notes are on the crystal's structure and ground state.", "The gap of an oxide of Zn, Cd, In or tetravalent Sn in r²SCAN is often half the real one."], "caution": "Some of these results are doubtful; see the notes after them.", "structure": {"cell": {"a": 3.071, "b": 5.364, "c": 6.122, "beta": 96.92}, "sites": [["Cd", "2a", 0.0382, 0, 0.1223], ["Zn", "2a", 0.3167, 0.9695, 0.5982], ["O", "2a", 0.2306, 0.3342, 0.5809], ["O", "2a", 0.459, 0.8204, 0.8863]], "relaxed_in": "r²SCAN", "starting_structure": "a calculated one from the Alexandria database"}, "values": {"sites": {"Cd": {"Vzz_1e21_V_per_m2": -8.1, "asymmetry": 0.96}, "Zn": {"Vzz_1e21_V_per_m2": 4.04, "asymmetry": 0.87, "Vzz_axis": "at 83° to its shortest bond (to O)", "isotope": "67Zn", "quadrupole_coupling_size_MHz": 11.9, "highest_NQR_line_MHz": 3.22}, "O1": {"Vzz_1e21_V_per_m2": -2.81, "asymmetry": 0.26, "isotope": "17O", "quadrupole_coupling_size_MHz": 1.74, "highest_NQR_line_MHz": 0.515}, "O2": {"Vzz_1e21_V_per_m2": -1.46, "asymmetry": 0.23, "isotope": "17O", "quadrupole_coupling_size_MHz": 0.902, "highest_NQR_line_MHz": 0.268}}}, "ground_state": {"method": "r²SCAN", "program": "dft", "energy_above_hull_meV_per_atom": 94, "magnetic_order": "none"}, "notes_on_the_results": {"notes": ["Where the asymmetry is near 1, Vzz's sign and axis say little.", "The remaining notes are on the crystal's structure and ground state.", "Another structure of this formula, one from Alexandria in space group Pna2_1, lies 53 meV per atom below the crystal."]}, "run_times": {"this_property": ["r²SCAN single point with electric field gradients (8 atoms, 360 k-points): 24 s on 4 vCPUs (AMD EPYC)."]}}